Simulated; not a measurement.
{"formula": "Zr2Fe3Ge", "space_group": "P6_3/mmc", "property": "shifts of the vibrations at Γ with pressure", "method": {"name": "harmonic modes at Γ, from force constants by displacements in r²SCAN, in cells with 2% less and more volume, with the shape and atoms relaxed, in the same magnetic order", "program": "The DFT code, with our own scripts for the modes and their slopes", "known_error": "In our only test on a metal, Sb, the slope was nearly twice the measured one, while in 14 insulators without moments, half of 62 measured slopes, all under 10 cm⁻¹ per GPa, were met within 0.4."}, "notes": ["A Grüneisen parameter is −d ln ν/d ln V, and a slope is that times the frequency over the bulk modulus, both at zero pressure and 0 K.", "In our tests, two codes' Grüneisen parameters differed by up to 0.15 for lines above 170 cm⁻¹, and mostly by up to 0.4 for those from 90 to 150, and none under 90 was compared. For a line near 90 cm⁻¹ that pressure softens fast, they were −5.9 and −4.4.", "In our tests on 20 non-magnetic metals in r²SCAN, 1.5 times the k-points along each axis changed the highest line's Grüneisen parameter by 3% or less in 18, and by 10 and 14% in the other two.", "The k-points can move a metal's low modes far: in our tests a denser mesh raised one by half in one metal, and made a large imaginary one real in another.", "The remaining notes are on the crystal's structure and ground state.", "r²SCAN puts the magnetic metals Cr, Fe and Co too low in energy beside many of their compounds, so one that has been made can seem unstable, most of all where that element is among its competing phases.", "r²SCAN can give a metal moments that are too large, or that the real one lacks, and can choose the wrong order."], "caution": "Some of these results are doubtful; see the notes after them.", "structure": {"cell": {"a": 5.016, "c": 8.312}, "sites": [["Zr", "4f", "1/3", "2/3", 0.0646], ["Fe", "6h", 0.8286, 0.6572, 0.25], ["Ge", "2a", 0, 0, 0]], "relaxed_in": "r²SCAN", "starting_structure": "a calculated one from the Materials Project"}, "values": {"highest_mode_slope_cm-1_per_GPa": 4.8, "highest_mode_gruneisen_parameter": 2.08, "least_gruneisen_parameter_of_modes_from_50_cm-1": 0.96, "modes": [{"frequency_cm-1": 91, "symmetry": "E2u", "allowed_in": "neither Raman nor infrared", "gruneisen_parameter": 1.4, "slope_cm-1_per_GPa": 1.0, "kinetic_energy_and_motion": "Zr 73%, Ge 25%"}, {"frequency_cm-1": 124, "symmetry": "E2g", "allowed_in": "Raman", "gruneisen_parameter": 1.0, "slope_cm-1_per_GPa": 1.0, "kinetic_energy_and_motion": "Fe 94%"}, {"frequency_cm-1": 151, "symmetry": "B1g", "allowed_in": "neither Raman nor infrared", "gruneisen_parameter": 1.5, "slope_cm-1_per_GPa": 1.7, "kinetic_energy_and_motion": "Zr 100%"}, {"frequency_cm-1": 158, "symmetry": "E1u", "allowed_in": "infrared", "gruneisen_parameter": 1.4, "slope_cm-1_per_GPa": 1.6, "kinetic_energy_and_motion": "Fe 60%, Zr 33%"}, {"frequency_cm-1": 163, "symmetry": "A2u", "allowed_in": "infrared", "gruneisen_parameter": 1.6, "slope_cm-1_per_GPa": 1.9, "kinetic_energy_and_motion": "Zr 51%, Ge 37%"}, {"frequency_cm-1": 182, "symmetry": "B2u", "allowed_in": "neither Raman nor infrared", "gruneisen_parameter": 1.62, "slope_cm-1_per_GPa": 2.2, "kinetic_energy_and_motion": "Zr 87%"}, {"frequency_cm-1": 192, "symmetry": "E2u", "allowed_in": "neither Raman nor infrared", "gruneisen_parameter": 1.6, "slope_cm-1_per_GPa": 2.3, "kinetic_energy_and_motion": "Ge 59%, Zr 26%, Fe 15%"}, {"frequency_cm-1": 193, "symmetry": "B2u", "allowed_in": "neither Raman nor infrared", "gruneisen_parameter": 1.92, "slope_cm-1_per_GPa": 2.8, "kinetic_energy_and_motion": "Ge 77%; stretches Fe–Ge"}, {"frequency_cm-1": 193, "symmetry": "B1u", "allowed_in": "neither Raman nor infrared", "gruneisen_parameter": 0.96, "slope_cm-1_per_GPa": 1.4, "kinetic_energy_and_motion": "Fe 100%"}, {"frequency_cm-1": 194, "symmetry": "A1g", "allowed_in": "Raman", "gruneisen_parameter": 1.32, "slope_cm-1_per_GPa": 1.9, "kinetic_energy_and_motion": "Zr 100%"}, {"frequency_cm-1": 194, "symmetry": "A2g", "allowed_in": "neither Raman nor infrared", "gruneisen_parameter": 1.01, "slope_cm-1_per_GPa": 1.5, "kinetic_energy_and_motion": "Fe 100%"}, {"frequency_cm-1": 194, "symmetry": "E2g", "allowed_in": "Raman", "gruneisen_parameter": 1.46, "slope_cm-1_per_GPa": 2.1, "kinetic_energy_and_motion": "Zr 86%"}, {"frequency_cm-1": 195, "symmetry": "E1u", "allowed_in": "infrared", "gruneisen_parameter": 1.78, "slope_cm-1_per_GPa": 2.6, "kinetic_energy_and_motion": "Ge 70%, Zr 20%"}, {"frequency_cm-1": 199, "symmetry": "E1g", "allowed_in": "Raman", "gruneisen_parameter": 1.37, "slope_cm-1_per_GPa": 2.0, "kinetic_energy_and_motion": "Zr 100%"}, {"frequency_cm-1": 217, "symmetry": "B1g", "allowed_in": "neither Raman nor infrared", "gruneisen_parameter": 1.69, "slope_cm-1_per_GPa": 2.7, "kinetic_energy_and_motion": "Fe 100%; stretches Fe–Ge"}, {"frequency_cm-1": 220, "symmetry": "E1g", "allowed_in": "Raman", "gruneisen_parameter": 1.5, "slope_cm-1_per_GPa": 2.5, "kinetic_energy_and_motion": "Fe 100%; stretches Fe–Ge"}, {"frequency_cm-1": 247, "symmetry": "E2g", "allowed_in": "Raman", "gruneisen_parameter": 2.1, "slope_cm-1_per_GPa": 3.9, "kinetic_energy_and_motion": "Fe 92%"}, {"frequency_cm-1": 251, "symmetry": "E2u", "allowed_in": "neither Raman nor infrared", "gruneisen_parameter": 1.55, "slope_cm-1_per_GPa": 2.9, "kinetic_energy_and_motion": "Fe 83%, Ge 16%; stretches Fe–Ge"}, {"frequency_cm-1": 252, "symmetry": "E1u", "allowed_in": "infrared", "gruneisen_parameter": 1.83, "slope_cm-1_per_GPa": 3.4, "kinetic_energy_and_motion": "Fe 90%"}, {"frequency_cm-1": 271, "symmetry": "A2u", "allowed_in": "infrared", "gruneisen_parameter": 1.84, "slope_cm-1_per_GPa": 3.7, "kinetic_energy_and_motion": "Fe 48%, Ge 46%; stretches Fe–Ge"}, {"frequency_cm-1": 297, "symmetry": "A1g", "allowed_in": "Raman", "gruneisen_parameter": 1.86, "slope_cm-1_per_GPa": 4.1, "kinetic_energy_and_motion": "Fe 100%"}, {"frequency_cm-1": 311, "symmetry": "B2u", "allowed_in": "neither Raman nor infrared", "gruneisen_parameter": 2.08, "slope_cm-1_per_GPa": 4.8, "kinetic_energy_and_motion": "Fe 86%; stretches Fe–Ge"}], "bulk_modulus_GPa": 134, "percent_change_of_axes_for_1_percent_of_volume": {"a": 0.31, "c": 0.38}}, "ground_state": {"method": "r²SCAN", "program": "dft", "energy_above_hull_meV_per_atom": 40, "magnetic_order": "ferrimagnetic"}, "notes_on_the_results": {"notes": ["If it's really a metal, free electrons largely hide the infrared lines.", "A separate calculation of its harmonic spectrum, by frozen waves, found no imaginary mode at its own wavevectors."]}, "run_times": {"this_property": ["r²SCAN relaxation in a fixed cell, 5 runs (12 atoms, 600 k-points, spin-polarised): from 15 s (1 step) to 30 s (3 steps) on 16 vCPUs (AMD EPYC), summing to 1.9 min.", "r²SCAN finite-difference Γ-point phonons with their ground state, 3 runs (12 atoms, 600 k-points, spin-polarised): 12 to 15 min each on 16 vCPUs (Intel Xeon), summing to 39 min.", "Together these used 11 vCPU-hours."]}}